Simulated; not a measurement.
{"formula": "Re3B", "space_group": "Cmcm", "property": "relaxed structure and ground state", "method": {"name": "HSEsol", "program": "dft", "in_general": "The crystal is relaxed with density functional theory in a plane-wave PAW code, using HSEsol, a hybrid of PBEsol with a quarter of exact exchange at short range, with spin. DFT starts from a learned potential's guess (PET-MAD or PET-OMat) where that lies near the starting structure, and from the starting structure too where the guess goes far. A few collinear magnetic orders are tried wherever a moment survives, and the relaxation keeps the starting symmetry unless such an order lowers it. All this is at 0 K, for perfectly ordered crystals, without zero-point energy, spin–orbit coupling, a Hubbard U or long-range dispersion forces. Here r²SCAN relaxes each crystal first and searches its magnetic orders. HSEsol then relaxes it again on a coarser k-mesh, and its energy is corrected to the usual mesh by the change that r²SCAN shows between the two. In HSE06, where we tested it, that leaves an error of about 2 meV per atom in an insulator, and up to 20 in a metal. Where both functionals give a crystal no moments and a gap of over 0.15 eV, and r²SCAN shows that the coarser mesh displaces its structure, that is corrected in the same way.", "caveats": ["HSEsol keeps HSE06's screening length, which HSE06's authors chose partly by its agreement with 13 solids' measured band gaps.", "This is the usual orthorhombic Re₃B. A monoclinic form has been made under high pressure, of which we have no coordinates."]}, "notes": ["HSEsol began from r²SCAN's result, and ran on a coarser k-mesh. Its energy is corrected to the usual mesh by the change that r²SCAN shows between the two, which in a metal leaves it uncertain by 5 to 20 meV per atom."], "structure": {"cell": {"a": 2.872, "b": 9.269, "c": 7.218}, "sites": [["Re", "4c", 0, 0.0754, 0.25], ["Re", "8f", 0, 0.3671, 0.065], ["B", "4c", 0, 0.7547, 0.25]], "relaxed_in": "HSEsol", "starting_structure": "a measured one from the Crystallography Open Database", "before_relaxation": {"space_group": "Cmcm", "cell": {"a": 2.89, "b": 9.313, "c": 7.258}, "sites": [["Re", "4c", 0, 0.0738, 0.25], ["Re", "8f", 0, 0.3655, 0.062], ["B", "4c", 0, 0.756, 0.25]]}}, "values": {"volume_Å3_per_atom": 12.01, "density_g_per_cm3": 19.69, "formation_energy_eV_per_atom": -0.273, "band_gap_eV": 0.0, "magnetic_order": "none"}, "measured": ["Measured at an unlisted temperature: a = 2.890 Å, b = 9.313 Å and c = 7.258 Å (Acta Chemica Scandinavica, 1960; COD 1511311). The relaxed volume is 1.6% smaller. In the measured cell, the relaxed fractional coordinates put every atom within 0.03 Å of its measured place."], "notes_on_the_results": {"notes": ["Relaxed Re₃B: space group Cmcm, 8 atoms in the primitive cell, 12.01 Å³ per atom, 19.69 g/cm³", "Neighbours: Re1 has 2 B at 2.20 Å (82° apart) and 12 Re at 2.74 to 3.02 Å. Re2 has 3 B (2 at 2.22 and 1 at 2.54 Å, the nearest two 81° apart) and 11 Re at 2.64 to 3.02 Å. B has 8 Re (2 at 2.20, 4 at 2.22 and 2 at 2.54 Å).", "Formation energy: −0.273 eV per atom, from hcp Re (space group P6_3/mmc) and α-rhombohedral B (space group R-3m).", "Magnetism: no moments. No lower state with moments came from a search in r²SCAN, or from a start with high spins in HSEsol.", "r²SCAN had relaxed the crystal to 12.31 Å³ per atom.", "Band gap (HSEsol): none, so it is a metal."]}, "run_times": {"this_calculation": ["r²SCAN single point, 7 runs (8 atoms): from 9 s (324 k-points, light settings) to 21 s (960 k-points) on 4 vCPUs (Intel Xeon), summing to 93 s.", "r²SCAN relaxation, 2 runs (8 atoms): 5 s (432 k-points, 6 steps) and 6 s (864 k-points, 4 steps) on 16 vCPUs (AMD EPYC).", "HSEsol single point, 3 runs (8 atoms, 108 k-points): from 38 s to 70 s (spin-polarised) on 16 vCPUs, summing to 2.6 min.", "HSEsol relaxation (8 atoms, 108 k-points, 7 steps): 4.6 min on 16 vCPUs (AMD EPYC).", "Together these used 2.1 vCPU-hours."]}}